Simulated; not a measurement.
{"property": "core-level binding energies and their shifts (XPS)", "surface": "bare Si(111), with adatoms and rest atoms (2×2)", "species": "HBr (hydrogen bromide), after a reaction on the surface. It is split into Br (bonded to the surface's Si) and H (bonded to the surface's Si). Within the adsorbate 1 Br–H bond opened.", "structure_from": "r²SCAN+rVV10 in our DFT code relaxed it, after a search with a learned potential. That search was for the whole adsorbate and met this product on the way, so other products may lie lower, and the barrier to it wasn't calculated. In that functional it lies at -2.72 eV from the clean slab and the free adsorbate.", "series": ["Core levels of the products of the adsorption of the hydrogen halides on bare Si(111), with adatoms and rest atoms (2×2), changing the halogen", "Core levels of the products of the adsorption of HBr on Si(111), changing how the surface is ended"], "slab": "The slab was cut from the bulk crystal, with 3 bilayers, adatoms on T4 sites and an H-capped back. The lowest bilayer and its H are held. Here its cell has 75 Si, 13 H and Br in all, on 1.54 nm², which makes 0.65 of the added species per nm². The (2×2) pattern is a model of the real face's larger 7×7 reconstruction.", "definition": "A binding energy is the energy that takes one electron out of that atom's core shell, with the other electrons relaxed and the nuclei held, as in the main line of an X-ray photoelectron spectrum (XPS). It counts from the clean face's vacuum level, with the substrate's own lines held where they are on the clean face, as spectra are aligned in practice. A measured spectrum counts from the sample's Fermi level, and so lies several eV lower, so it's the distances between the lines here, the substrate's included, that compare with one. A shift is this line less the other, so that a positive one is a higher binding energy. Its initial-state part is the change in the depth of the shell's Kohn–Sham level without a hole, and its final-state part is the rest, which is negative where the hole is better screened. Satellites, multiplets and vibrations are left out.", "method": "Plane-wave PAW DFT in VASP 6.6.1, in r²SCAN, HSE06 and PBEsol, all on that one structure, with a cutoff of 450 eV, real-space projectors, Gaussian smearing of 0.05 eV, a shifted 2×2 mesh, and the Coulomb kernel cut off across the vacuum. The PAW files are Si_GW, H and Br_GW. Each energy is the difference of two self-consistent total energies, with and without the hole (ΔSCF). The hole is spherical and has no spin, and the rest of the core is frozen. The runs have no spin. The electron leaves the slab. Our own classical correction turns the thin slab, with a hole in every cell, into a thick solid with one hole. It treats the hole as a charge in a layered dielectric (after Komsa and Pasquarello, Phys. Rev. Lett. 110, 095505, 2013), whose permittivity is the slab's own answer to a field in r²SCAN. With a hole the bands' fillings are held, with few or no empty bands, so VASP's warnings of too few bands and of their order are expected. The energy is minimised until a step gains under 3 meV, or for at most 16 steps (twice, if those still gain over 30), in PBEsol from the ground state's orbitals, and then in each other functional from the last one's. That aims at the state which grows out of the ground state, though where the hole pulls an empty level down, electrons can drift into it. HSE06 took one point of that mesh, plus r²SCAN's change from there to the whole mesh. Charges are Bader's, from critic2, and count the hole's own. They're only a rough guide to a shift, since a hole makes its atom's basin swell, and the border between two atoms of one element moves easily. So a species' gain of Bader electrons overstates what the hole draws from the slab, most of all where its atom is bonded to the surface. A bond here is a distance within about 0.4 Å of the sum of two covalent radii.", "scale": "The calculation gives only differences, so each functional is made to match one measured line of each element, which no shift depends on: Br 3d5/2 at 77.36 eV in HBr gas (as given by Beach, 1985); Si 2p3/2 at 107.1 eV in SiH4 gas (our estimate from the 107.3 eV that Ozaki et al., 2016 give for Si 2p, which we take for the doublet's centre).", "known_errors": "Our lab check was on bare and ended faces of Si, Ge, diamond and SiC, small organic molecules on Si and Ge, and bare III–V faces. r²SCAN missed 31 measured shifts between two lines of one element in one sample by 0.12 eV on average, or 25% of their mean size (HSE06 by 0.12 eV and PBEsol by 0.14 eV), and by 0.6 at most, and had the right sign in 24 of the 25 of 0.2 eV or more. It missed 6 distances between lines of unlike elements by 0.17 eV on average, or 0.06% (HSE06 by 0.16 eV and PBEsol by 0.24 eV), and by 0.3 at most. In a change of those from one species or surface to another it missed by 0.23 eV, or 25% of the changes' mean size. That met our own marks. It had no case like this one, with such a species on this sort of substrate, so these values' errors may be larger. On the molecules by which we chose the PAW files, r²SCAN's shifts differed on average from those of all-electron PySCF, whose whole core relaxes, by 0.08 eV for Br (3%; 4 molecules; 0.01 eV in the final-state part alone) and 0.18 eV for Si (7%; 6 molecules; 0.11 eV in the final-state part alone). In tests on a few insulators and semiconductors, a line moved by 0.03 eV on average and 0.16 at most with the holes twice as far apart, at the same coverage (21 holes, in PBEsol); by 0.03 eV on average and 0.10 at most with a thicker slab (9 holes, in PBEsol); by 0.01 eV on average and 0.08 at most with a finer k-mesh (15 holes, in PBEsol); by 0.03 eV on average and 0.13 at most with a cutoff of 600 eV and exact projectors (9 holes, in r²SCAN). No shift of a surface species from a free molecule was checked against measurements, and such a one also has the error of the face's vacuum level. The lines are for this coverage, and include the field of the species in the other cells. In three PBEsol tests outside metals, a quarter of the coverage moved a line by 0.14 to 0.37 eV, or 14 to 27% of the species' change to the vacuum level. A line also depends on its structure: bonds 0.02 Å shorter moved one molecule's Hf 4f by 0.22 eV.", "substrate": {"about": "Its own lines are of a hole on one atom near the clean slab's middle, which is only 4 Å under its outermost atoms, moved by their initial-state shifts to the mean of that element's atoms there.", "binding_energy_eV": {"Si 2p3/2": {"r²SCAN": 104.08, "HSE06": 104.1, "PBEsol": 104.23}}, "electronic_permittivity_in_the_slab's_middle_in_r²SCAN": 14.1, "change_of_the_vacuum_level_from_the_clean_face's_in_r²SCAN_eV": 0.13}, "lines": [{"line": "Br 3d5/2", "atom": "Br1", "which_is": "Br, bonded to Si of the surface", "atoms_like_it_with_itself": 1, "bond_lengths_ang": {"surface Si": [2.24]}, "height_over_the_clean_face's_outermost_heavy_atom_ang": 2.5, "binding_energy_eV": {"r²SCAN": 73.9, "HSE06": 73.84, "PBEsol": 73.89}, "shifts": [{"from": "free HBr's Br bonded to H", "eV": {"r²SCAN": -3.46, "HSE06": -3.52, "PBEsol": -3.47}, "initial-state_part_in_r²SCAN_eV": -0.42, "final-state_part_in_r²SCAN_eV": -3.04}], "in_r²SCAN": {"bader_charge_without_and_with_the_hole_e": [-0.68, 0.02], "species'_gain_of_bader_electrons_with_the_hole": 0.3, "correction_for_the_hole's_images_already_included_eV": 2.18}}, {"line": "Si 2p3/2", "atom": "Si2", "which_is": "surface Si bonded to 3 Si, and to Br of the species", "atoms_like_it_with_itself": 1, "bond_lengths_ang": {"Si": [2.46, 2.46, 2.46], "species Br": [2.24]}, "height_over_the_clean_face's_outermost_heavy_atom_ang": 0.2, "binding_energy_eV": {"r²SCAN": 105.01, "HSE06": 105.07, "PBEsol": 105.06}, "shifts": [{"from": "the substrate's own line", "eV": {"r²SCAN": 0.94, "HSE06": 0.97, "PBEsol": 0.83}, "initial-state_part_in_r²SCAN_eV": 0.98, "final-state_part_in_r²SCAN_eV": -0.04}], "in_r²SCAN": {"bader_charge_without_and_with_the_hole_e": [0.64, -0.37], "correction_for_the_hole's_images_already_included_eV": 1.84}}, {"line": "Si 2p3/2", "atom": "Si3", "which_is": "surface Si bonded to H and 3 Si", "atoms_like_it_with_itself": 1, "bond_lengths_ang": {"H": [1.49], "Si": [2.34, 2.34, 2.34]}, "height_over_the_clean_face's_outermost_heavy_atom_ang": -1.1, "binding_energy_eV": {"r²SCAN": 104.29, "HSE06": 104.32, "PBEsol": 104.37}, "shifts": [{"from": "the substrate's own line", "eV": {"r²SCAN": 0.21, "HSE06": 0.22, "PBEsol": 0.15}, "initial-state_part_in_r²SCAN_eV": -0.1, "final-state_part_in_r²SCAN_eV": 0.31}], "in_r²SCAN": {"bader_charge_without_and_with_the_hole_e": [0.68, -0.81], "correction_for_the_hole's_images_already_included_eV": 1.79}}], "agreement_of_the_functionals": {"shifts_whose_sign_they_agree_on": 3, "shifts_whose_sign_they_disagree_on": 0, "their_mean_span": "0.09 eV, or 6% of the shifts' mean size"}, "clean_face's_top_atoms'_binding_energies_in_r²SCAN_eV": ["Si bonded to 4 Si, 0.0 Å deep: 104.58", "Si bonded to 3 Si, 0.7 Å deep: 103.16", "Si bonded to 4 Si, 1.3 Å deep: 104.15", "Si bonded to 4 Si, 1.8 Å deep: 104.14"], "structure": {"about": "In Å, with z along the outward normal. The atoms with lines are numbered, and the rest of the species and the slab's nearest atoms follow.", "cell_ang": [[13.315, 0.0, 0.0], [-6.657, 11.531, 0.0], [0.0, 0.0, 23.0]], "atoms": ["Br1 0.00 0.00 0.00", "Si2 0.02 -0.03 -2.24", "Si3 -2.21 3.82 -3.56", "H -2.22 3.83 -2.06", "Si 0.01 3.79 -4.29", "Si -3.31 5.74 -4.31", "Si -3.29 1.88 -4.29", "Si -2.00 -0.05 -3.65", "Si 1.02 -1.78 -3.65", "Si 1.04 1.71 -3.65", "Si 0.01 -0.02 -4.88"]}, "run_times": ["the ground state of a slab in VASP, in PBEsol and then r²SCAN, with its answer to a field (89 atoms): 640 s on 16 vCPUs (Intel Xeon).", "the ground state of a slab in VASP, in PBEsol and then r²SCAN and then HSE06 (89 atoms): 792 s on 16 vCPUs (Intel Xeon).", "a core hole of a slab in VASP, in PBEsol and then r²SCAN, 3 runs (89 atoms): 368 to 397 s each on 16 vCPUs (Intel Xeon).", "a core hole of a slab in VASP, in PBEsol and then r²SCAN and then HSE06, 3 runs (89 atoms): 468 to 551 s each on 16 vCPUs (AMD EPYC)."]}